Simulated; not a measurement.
{"step": "Hf(N(CH3)2)3(NH2)* → Hf(HN(CH3)2)(N(CH3)2)2(NH)*", "face": "HfN(100)", "about": "Part of a network of reactions for the thermal atomic layer deposition of HfN on itself. The slab was cut from the crystal at rev-vdW-DF2's lattice (a = 4.529 Å), and is 6.9 Å thick, with its lowest 50% of atoms held and Hf and N outermost. In rev-vdW-DF2 it had the lowest surface energy of 6 endings with the film's own formula, of 6 low-index faces that aren't polar, each in its smallest cell. In rev-vdW-DF2's tests of this slab with Cl, CO and an adatom, a finer k-mesh than the energies' moved an energy of adsorption by up to 0.02 eV (1.1%), a wider cell (where the site was the same) by 0.01 eV (0.6%), and more held layers by 0.07 eV (3.0%), where the percentages are of those energies' mean size. Its low work function can bring the program's warning of density in the vacuum, but 7.5 Å more vacuum moved the energies of NH₃, NH₂ and Br by at most 0.001 eV (0.1% of their binding). Vibrations are taken on a rigid slab, so by the reduced mass the stretch of a bond to one of its N, other than H's, can be a quarter or more too low.", "method": "Plane-wave PAW DFT in our DFT code. rev-vdW-DF2 made the structures and vibrations, from starts that learned potentials proposed, and r²SCAN+rVV10, optB88-vdW and RPBE are single points on those structures. optB88-vdW is close kin to rev-vdW-DF2, so their agreement shows little, and RPBE has no dispersion, so it binds large fragments too weakly. A star marks what is adsorbed. Each fragment is alone in its cell on a clean face, where a film that grows is crowded and rough. Energies are electronic, with no zero-point energy unless they say so. The slab is Hf60N60, with its lowest 60 atoms held, in a cell of 1.54 nm² by 27.5 Å, with a dipole correction. Its k-mesh is 2×2 shifted for structures and 3×3 shifted for energies, which are extrapolated from a Gaussian smearing of 0.2 eV. Each energy had a search for lower electronic states. rev-vdW-DF2's also tested for a magnet, and the other methods have spin only where it found one. Wavenumbers are with the slab held still, so by the reduced mass the stretch of a bond to one of its atoms is too low, by up to about half where that atom is much the lighter. Reactants and products are each at their lowest found, and apart, from runs that aren't among those timed here. Atoms count as bonded within 1.22 times the sum of their covalent radii plus 0.1 Å, and hollows of different stacking aren't told apart.", "search": "The learned potential PET-MAD began 18 scans and 40 guesses with the bonds half made, and refined the lowest, which it also tried at 24 other places. Another learned potential climbed from 32 copies of the lowest tops. DFT tried 2 of the lowest paths, and a lower one may exist. Moves between sites and conformers are taken to be faster than the step. One calculator jumped between all these structures, which is the likely cause of any warning on its trajectory's energy.", "known_errors": ["Against 15 barriers of small molecules on Ru, Rh, Ir and NiAl, derived from measurements (three are those of functionals that match molecular beams, one of them RPBE), the mean absolute error was 0.41 eV (46% of the mean size) in rev-vdW-DF2, 0.50 (55%) in r²SCAN+rVV10, 0.35 (39%) in optB88-vdW and 0.16 (18%) in RPBE. On average rev-vdW-DF2 put the 7 from the gas 0.56 eV (77%) too low, the 5 splittings on the surface 0.29 eV (31%) too low and the 3 recombinations 0.28 eV (22%) too high. In rev-vdW-DF2, 29 differences between them of over 0.2 eV (0.87 on average) were 58% off, and 86% had the right sign. So rev-vdW-DF2 missed our pass mark (0.2 eV and 25%, with differences under 50% off and 85% right in sign). RPBE met it. Trends between faces are barely tested. No measured case had a halogen, a precursor or a large ligand, or was on Mo or a silicide.", "In all 26 whole reactions that were checked against tabulated enthalpies (of metal halides, carbonyls and RuO₄), all four methods put the way from the gaseous precursor to the film too far uphill, by a mean 1.6 to 1.9 eV a molecule (47% to 57% of the mean size). Their spread doesn't show this error, and how it's shared among the steps is unknown.", "A random 162 steps were searched again on PET-MAD alone, about three times as hard and from another seed. In rev-vdW-DF2 its top was over 0.1 eV lower (about 14% of a typical barrier) in 24, and that much higher in 11. Only 10 of the lower ones were converged saddles that lead to the products, and those were at most 0.5 eV lower.", "As a test of the program alone, VASP made r²SCAN+rVV10 single points on the same structures for 1099 steps of smaller fragments without spin. Its barriers differed from our DFT code's by a mean 0.004 eV (0.6% of their mean size), and by at most 0.03."], "outcome": "The top is a saddle that was converged on DFT's forces, with a negative curvature along its mode. DFT relaxations from its two sides gave the structures before and after it. Those could stop at 0.05 eV/Å, so either may be a shelf and no true minimum.", "top_above_the_reactants_eV": {"rev-vdW-DF2": 1.48, "r²SCAN+rVV10": 1.56, "optB88-vdW": 1.53, "RPBE": 1.46, "range": "0.10 eV, 7% of their mean size (0.08 eV without RPBE)"}, "reaction_energy_eV": {"rev-vdW-DF2": 0.46, "r²SCAN+rVV10": 0.49, "optB88-vdW": 0.47, "RPBE": 0.35, "range": "0.14 eV, 32% of their mean size (0.03 eV without RPBE)", "signs": "agree"}, "rates": {"about": "By transition-state theory, at kT/h over the highest in free energy of the top and the two sides, with no tunnelling, diffusion or count of equivalent paths. Where two fragments meet, a constant is per site, and is to be multiplied by both coverages. The adsorbate's atoms vibrate harmonically on a rigid slab, with imaginary modes and those under 50 cm⁻¹ raised to that, which understates the entropy of what is loosely bound.", "°C": [200, 300, 400], "forward": {"rev-vdW-DF2_zero_point_change_to_the_top_eV": -0.13, "rev-vdW-DF2_prefactor_over_the_top_at_300_°C_per_s": "1.3e+13", "log10_rate_constant_per_s": {"rev-vdW-DF2": [-1.3, 1.3, 3.1], "r²SCAN+rVV10": [-2.1, 0.6, 2.5], "optB88-vdW": [-1.8, 0.8, 2.7], "RPBE": [-1.1, 1.4, 3.2], "range": [1.0, 0.8, 0.7], "range_without_RPBE": [0.8, 0.7, 0.6]}}, "backward": {"rev-vdW-DF2_zero_point_change_to_the_top_eV": -0.16, "rev-vdW-DF2_prefactor_over_the_top_at_300_°C_per_s": "7.6e+12", "log10_rate_constant_per_s": {"rev-vdW-DF2": [3.7, 5.3, 6.5], "r²SCAN+rVV10": [3.2, 4.9, 6.1], "optB88-vdW": [3.2, 4.9, 6.1], "RPBE": [2.7, 4.5, 5.8], "range": [1.0, 0.8, 0.7], "range_without_RPBE": [0.5, 0.4, 0.4]}}}, "in_rev-vdW-DF2": {"apart": {"Hf(N(CH3)2)3(NH2)*": "Hf to 4 Hf and 1 N; N to 1 Hf (×3)", "Hf(HN(CH3)2)(N(CH3)2)2(NH)*": "Hf to 4 Hf and 1 N; N to 1 Hf (×3)"}, "along_the_path": {"before": {"eV_against_the_top_on_the_structures_mesh": -0.98, "parting_N29–H31_Å": 1.03, "forming_N15–H31_Å": 2.74, "bonded": "Hf to 4 Hf and 1 N; N to 1 Hf (×3)"}, "top": {"eV_against_the_top_on_the_structures_mesh": 0.0, "parting_N29–H31_Å": 1.35, "forming_N15–H31_Å": 1.32, "bonded": "Hf to 4 Hf and 1 N; N to 1 Hf (×3)"}, "after": {"eV_against_the_top_on_the_structures_mesh": -0.59, "parting_N29–H31_Å": 2.45, "forming_N15–H31_Å": 1.03, "bonded": "Hf to 4 Hf and 1 N; N to 1 Hf (×3)"}}, "at_the_top": {"bonds_to_the_slab_Å": {"Hf1–N(s)": [2.14], "Hf1–Hf(s)": [3.14, 3.14, 3.19, 3.24], "N6–Hf(s)": [2.3], "N24–Hf(s)": [2.38], "N29–Hf(s)": [2.17]}, "own_bonds_Å": {"Hf1–N6": 2.29, "C2–N6": 1.47, "N6–C7": 1.47, "Hf1–N15": 2.25, "C11–N15": 1.45, "N15–C16": 1.46, "Hf1–N24": 2.3, "C20–N24": 1.47, "N24–C25": 1.47, "Hf1–N29": 2.15, "Hf1–H31": 2.15, "N15–H31": 1.32, "N29–H31": 1.35}, "bader_charge_e": -0.72, "bader_charges_e": {"Hf1": 1.98, "C2": 0.3, "N6": -1.2, "C7": 0.3, "C11": 0.35, "N15": -1.15, "C16": 0.31, "C20": 0.32, "N24": -1.22, "C25": 0.3, "N29": -1.45}, "work_function_eV": {"clean": 2.87, "with_it": 2.5}, "d_band_centre_of_the_bonded_atoms_when_clean_eV": 1.44, "largest_move_of_a_slab_atom_Å": 0.24, "wavenumbers_cm-1": "1392i 59 61 74 84 89 103 121 131 135 158 160 165 191 196 213 224 229 231 239 254 264 265 303 319 330 342 380 398 424 485 502 514 528 563 661 889 904 909 1014 1017 1036 1062 1063 1070 1078 1090 1112 1117 1120 1142 1185 1193 1220 1365 1371 1386 1390 1396 1398 1402 1416 1417 1420 1424 1427 1431 1433 1439 1448 1453 1464 1465 1625 2764 2800 2835 2843 2854 2856 2860 2870 2873 2884 2893 2898 2914 2957 2966 2973 3061 3068 3376", "structure_Å": "Hf1 0.00 0.00 2.17; C2 2.61 1.74 2.87; H3 3.21 2.66 2.70; H4 2.56 1.61 3.97; H5 3.13 0.88 2.44; N6 1.27 1.90 2.27; C7 0.71 3.12 2.89; H8 0.51 2.99 3.97; H9 1.43 3.96 2.79; H10 -0.22 3.41 2.39; C11 -1.05 -2.86 3.82; H12 -1.13 -3.37 2.84; H13 -0.59 -3.57 4.54; H14 -2.08 -2.65 4.17; N15 -0.26 -1.65 3.67; C16 -0.03 -0.97 4.94; H17 -0.98 -0.69 5.45; H18 0.55 -0.04 4.78; H19 0.56 -1.58 5.65; C20 -2.48 2.33 2.97; H21 -3.57 2.44 2.84; H22 -2.26 2.39 4.05; H23 -2.00 3.19 2.48; N24 -2.03 1.06 2.38; C25 -2.93 0.03 2.93; H26 -2.90 0.02 4.04; H27 -3.99 0.23 2.64; H28 -2.67 -0.97 2.55; N29 1.81 -1.16 2.25; H30 2.67 -1.19 2.80; H31 0.89 -1.75 3.05; Hf(s) -1.17 -2.01 -0.08; Hf(s) 1.22 1.96 -0.02; Hf(s) 2.00 -1.24 0.09; Hf(s) -1.97 1.14 0.01; N(s) 0.04 0.00 0.03"}}, "run_times": ["a search for a fragment's poses with the learned potential PET-MAD (151 atoms): 1,229 s on 16 vCPUs (AMD EPYC).", "a search for a step's saddles with the learned potential PET-MAD (151 atoms): 1,522 s on 16 vCPUs (Intel Xeon).", "rev-vdW-DF2 search for a saddle and its ends in our DFT code, with the learned potential PET-MAD choosing the steps (151 atoms): 6,993 s on 16 vCPUs (Intel Xeon).", "rev-vdW-DF2 relaxation of a slab in our DFT code (120 atoms): 125 s on 16 vCPUs (AMD EPYC).", "a run of our DFT code that needed more memory, 2 runs (120 to 151 atoms): 345 to 609 s each on 16 vCPUs (AMD EPYC, Intel Xeon).", "rev-vdW-DF2 single point on a slab in our DFT code, with a search for lower electronic states, 2 runs (120 to 151 atoms): 648 to 1,102 s each on 32 vCPUs (AMD EPYC, Intel Xeon).", "r²SCAN+rVV10 single point on a slab in our DFT code, with a search for lower electronic states, 2 runs (120 to 151 atoms): 994 to 2,017 s each on 16 vCPUs (Intel Xeon).", "optB88-vdW single point on a slab in our DFT code, with a search for lower electronic states, 2 runs (120 to 151 atoms): 256 to 323 s each on 16 vCPUs (Intel Xeon).", "RPBE single point on a slab in our DFT code, with a search for lower electronic states, 2 runs (120 to 151 atoms): 200 to 226 s each on 16 vCPUs (AMD EPYC, Intel Xeon).", "rev-vdW-DF2 single point on a slab in our DFT code, with a search for lower electronic states (120 atoms): 122 s on 16 vCPUs (AMD EPYC).", "searches for saddles and their ends with a learned potential, and not DFT (151 atoms): 18 s on one shared H100.", "rev-vdW-DF2 force constants of an adsorbate by finite differences in our DFT code, 6 runs (151 atoms): 2,085 to 4,268 s each on 16 vCPUs (Intel Xeon)."]}